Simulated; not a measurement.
{"step": "AlClI2* → AlClI* + I*", "face": "D0₂₃-ZrAl₃(110)", "about": "Part of a network of reactions for the thermal atomic layer deposition of ZrAl3 on itself. The slab was cut from the crystal at rev-vdW-DF2's lattice (a = 4.007, c = 17.296 Å), and is 8.6 Å thick, with its lowest 57% of atoms held and Al outermost. In rev-vdW-DF2 it had the lowest surface energy of 26 endings of 5 low-index faces that aren't polar, each in its smallest cell, at chemical potentials midway between those of the film's equilibria with its two neighbouring solids. In rev-vdW-DF2's tests of this slab with Cl, CO and an adatom, a finer k-mesh than the energies' moved an energy of adsorption by up to 0.03 eV (1.9%), a wider cell (where the site was the same) by 0.01 eV (0.7%), and more held layers by 0.05 eV (3.6%), where the percentages are of those energies' mean size. The film is taken to be this form of the crystal, though it may grow in another, or be amorphous.", "method": "Plane-wave PAW DFT in our DFT code. rev-vdW-DF2 made the structures and vibrations, from starts that learned potentials proposed, and r²SCAN+rVV10, optB88-vdW and RPBE are single points on those structures. optB88-vdW is close kin to rev-vdW-DF2, so their agreement shows little, and RPBE has no dispersion, so it binds large fragments too weakly. A star marks what is adsorbed. Each fragment is alone in its cell on a clean face, where a film that grows is crowded and rough. Energies are electronic, with no zero-point energy unless they say so. The slab is Al66Zr18, with its lowest 48 atoms held, in a cell of 1.47 nm² by 25 Å, with a dipole correction. Its k-mesh is 2×2 shifted for structures and 3×3 shifted for energies, which are extrapolated from a Gaussian smearing of 0.2 eV. Each energy had a search for lower electronic states. rev-vdW-DF2's also tested for a magnet, and the other methods have spin only where it found one. Wavenumbers are with the slab held still, so by the reduced mass the stretch of a bond to one of its atoms is too low, by up to about half where that atom is much the lighter. Reactants and products are each at their lowest found, and apart, from runs that aren't among those timed here. Free molecules and solids were relaxed in rev-vdW-DF2 too, in cells and meshes of their own, and each method has one cutoff for them and the slab. Atoms count as bonded within 1.22 times the sum of their covalent radii plus 0.1 Å, and hollows of different stacking aren't told apart.", "search": "The learned potential PET-MAD began 18 scans and 40 guesses with the bonds half made, and refined the lowest, which it also tried at 24 other places. Another learned potential climbed from 32 copies of the lowest tops. DFT tried 4 of the lowest paths, and a lower one may exist. Moves between sites and conformers are taken to be faster than the step. One calculator jumped between all these structures, which is the likely cause of any warning on its trajectory's energy.", "known_errors": ["Against 15 barriers of small molecules on Ru, Rh, Ir and NiAl, derived from measurements (three are those of functionals that match molecular beams, one of them RPBE), the mean absolute error was 0.41 eV (46% of the mean size) in rev-vdW-DF2, 0.50 (55%) in r²SCAN+rVV10, 0.35 (39%) in optB88-vdW and 0.16 (18%) in RPBE. On average rev-vdW-DF2 put the 7 from the gas 0.56 eV (77%) too low, the 5 splittings on the surface 0.29 eV (31%) too low and the 3 recombinations 0.28 eV (22%) too high. In rev-vdW-DF2, 29 differences between them of over 0.2 eV (0.87 on average) were 58% off, and 86% had the right sign. So rev-vdW-DF2 missed our pass mark (0.2 eV and 25%, with differences under 50% off and 85% right in sign). RPBE met it. Trends between faces are barely tested. No measured case had a halogen, a precursor or a large ligand, or was on Mo or a silicide.", "In all 26 whole reactions that were checked against tabulated enthalpies (of metal halides, carbonyls and RuO₄), all four methods put the way from the gaseous precursor to the film too far uphill, by a mean 1.6 to 1.9 eV a molecule (47% to 57% of the mean size). Their spread doesn't show this error, and how it's shared among the steps is unknown.", "A random 162 steps were searched again on PET-MAD alone, about three times as hard and from another seed. In rev-vdW-DF2 its top was over 0.1 eV lower (about 14% of a typical barrier) in 24, and that much higher in 11. Only 10 of the lower ones were converged saddles that lead to the products, and those were at most 0.5 eV lower.", "As a test of the program alone, VASP made r²SCAN+rVV10 single points on the same structures for 1099 steps of smaller fragments without spin. Its barriers differed from our DFT code's by a mean 0.004 eV (0.6% of their mean size), and by at most 0.03."], "outcome": "The top is a saddle that was converged on DFT's forces, with a negative curvature along its mode. DFT relaxations from its two sides gave the structures before and after it. Those could stop at 0.05 eV/Å, so either may be a shelf and no true minimum. The saddle's mode hardly changes the reacting Al–I distance, so it's mainly another motion, such as a turn, a slide or an approach to the slab.", "top_above_the_reactants_eV": {"rev-vdW-DF2": 0.02, "r²SCAN+rVV10": 0.04, "optB88-vdW": 0.02, "RPBE": 0.02, "range": "0.02 eV, of values near zero (0.02 eV without RPBE)"}, "top_above_the_free_molecule_eV": {"rev-vdW-DF2": -2.5, "r²SCAN+rVV10": -2.57, "optB88-vdW": -2.45, "RPBE": -1.51, "range": "1.06 eV, 47% of their mean size (0.12 eV without RPBE)", "signs": "agree"}, "reaction_energy_eV": {"rev-vdW-DF2": -0.15, "r²SCAN+rVV10": -0.14, "optB88-vdW": -0.14, "RPBE": -0.26, "range": "0.12 eV, 70% of their mean size (0.01 eV without RPBE)", "signs": "agree"}, "rates": {"about": "By transition-state theory, at kT/h over the highest in free energy of the top and the two sides, with no tunnelling, diffusion or count of equivalent paths. Where two fragments meet, a constant is per site, and is to be multiplied by both coverages. The adsorbate's atoms vibrate harmonically on a rigid slab, with imaginary modes and those under 50 cm⁻¹ raised to that, which understates the entropy of what is loosely bound.", "°C": [200, 300, 400], "forward": {"rev-vdW-DF2_zero_point_change_to_the_top_eV": 0.0, "rev-vdW-DF2_prefactor_over_the_top_at_300_°C_per_s": "1.7e+12", "log10_rate_constant_per_s": {"rev-vdW-DF2": [12.0, 12.1, 12.1], "r²SCAN+rVV10": [11.8, 11.9, 12.0], "optB88-vdW": [12.0, 12.1, 12.1], "RPBE": [12.1, 12.1, 12.2], "range": [0.3, 0.2, 0.2], "range_without_RPBE": [0.2, 0.2, 0.1]}}, "backward": {"rev-vdW-DF2_zero_point_change_to_the_top_eV": 0.0, "rev-vdW-DF2_prefactor_over_the_top_at_300_°C_per_s": "7.6e+11", "log10_rate_constant_per_s": {"rev-vdW-DF2": [10.1, 10.4, 10.6], "r²SCAN+rVV10": [10.0, 10.3, 10.6], "optB88-vdW": [10.1, 10.4, 10.6], "RPBE": [8.9, 9.5, 9.8], "range": [1.2, 0.9, 0.8], "range_without_RPBE": [0.1, 0.1, 0.0]}}, "from_the_gas": {"about": "Of an ideal gas that is trapped at every collision, and then either leaves or takes this step, on 15 sites a nm².", "collisions_per_site_and_s_at_10_Pa": [4500.0, 4100.0, 3800.0], "log10_chance_per_collision": {"rev-vdW-DF2": [0.0, 0.0, 0.0], "r²SCAN+rVV10": [0.0, 0.0, 0.0], "optB88-vdW": [0.0, 0.0, 0.0], "RPBE": [0.0, 0.0, 0.0], "range": [0.0, 0.0, 0.0], "range_without_RPBE": [0.0, 0.0, 0.0]}}}, "in_rev-vdW-DF2": {"apart": {"AlClI2*": "Al to 4 Al and 1 Zr; Cl to 1 Al; I to 1 Al (×2)", "AlClI*": "Al to 4 Al and 1 Zr; Cl to 1 Al; I to 1 Al", "I*": "I to 2 Al"}, "along_the_path": {"before": {"eV_against_the_top_on_the_structures_mesh": -0.02, "parting_Al1–I3_Å": 2.76, "bonded": "Al to 4 Al and 1 Zr; Cl to 1 Al; I to 1 Al (×2)"}, "top": {"eV_against_the_top_on_the_structures_mesh": 0.0, "parting_Al1–I3_Å": 2.88, "bonded": "Al to 4 Al and 1 Zr; Cl to 1 Al; I to 1 Al"}, "after": {"eV_against_the_top_on_the_structures_mesh": -0.17, "parting_Al1–I3_Å": 3.9, "bonded": "Al to 4 Al and 1 Zr; Cl to 1 Al; I to 2 Al; I to 1 Al"}}, "at_the_top": {"bonds_to_the_slab_Å": {"Al1–Zr(s)": [2.79], "Al1–Al(s)": [2.87, 2.89, 3.08, 3.12], "Cl2–Al(s)": [2.42], "I3–Al(s)": [2.79]}, "own_bonds_Å": {"Al1–Cl2": 2.35, "Al1–I3": 2.88, "Al1–I4": 2.62}, "bader_charge_e": -1.21, "bader_charges_e": {"Al1": 1.02, "Cl2": -0.87, "I3": -0.68, "I4": -0.67}, "work_function_eV": {"clean": 4.21, "with_it": 4.5}, "d_band_centre_of_the_bonded_atoms_when_clean_eV": 1.24, "largest_move_of_a_slab_atom_Å": 0.09, "wavenumbers_cm-1": "11i 28 32 49 76 89 101 130 152 185 304 320", "structure_Å": "Al1 0.00 0.00 1.32; Cl2 -0.13 -2.09 2.36; I3 2.54 0.44 2.60; I4 -1.61 1.48 2.76; Zr(s) -0.01 -0.06 -1.47; Al(s) 2.49 -0.54 0.00; Al(s) 0.48 -2.56 0.07; Al(s) -2.64 0.49 -0.28; Al(s) -0.61 2.56 -0.29"}}, "notes": ["No barrier was sought between the gas and its adsorbed state."], "run_times": ["a search for a fragment's poses with the learned potential PET-MAD (88 atoms): 424 s on 16 vCPUs (AMD EPYC).", "a search for a step's saddles with the learned potential PET-MAD (88 atoms): 981 s on 16 vCPUs (Intel Xeon).", "rev-vdW-DF2 search for a saddle and its ends in our DFT code, with the learned potential PET-MAD choosing the steps, 2 runs (88 atoms): 602 to 1,001 s each on 16 vCPUs (Intel Xeon).", "rev-vdW-DF2 relaxation of a slab in our DFT code (84 atoms): 34 s on 16 vCPUs (Intel Xeon).", "rev-vdW-DF2 single point on a slab in our DFT code, with a search for lower electronic states, 3 runs (84 to 88 atoms): 63 to 272 s each on 16 vCPUs (AMD EPYC, Intel Xeon).", "r²SCAN+rVV10 single point on a slab in our DFT code, with a search for lower electronic states, 2 runs (84 to 88 atoms): 99 to 278 s each on 16 vCPUs (AMD EPYC, Intel Xeon).", "optB88-vdW single point on a slab in our DFT code, with a search for lower electronic states, 2 runs (84 to 88 atoms): 36 to 56 s each on 16 vCPUs (AMD EPYC).", "RPBE single point on a slab in our DFT code, with a search for lower electronic states, 2 runs (84 to 88 atoms): 31 to 55 s each on 16 vCPUs (AMD EPYC, Intel Xeon).", "searches for saddles and their ends with a learned potential, and not DFT (88 atoms): 16 s on one shared H100.", "rev-vdW-DF2 force constants of an adsorbate by finite differences in our DFT code (88 atoms): 539 s on 16 vCPUs (Intel Xeon)."]}